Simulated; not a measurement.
{"formula": "ZrGeO4", "space_group": "I4_1/a", "property": "surface energy and band edges", "of": {"face": "(1 0 1)", "termination": "O, with Ge at 0.40 Å, O at 0.84 Å and O at 1.22 Å beneath it as cut"}, "method": {"name": "r²SCAN on a slab, with HSE06 for the band edges that are marked so", "program": "dft", "known_error": "In our tests on ten faces, ionisation energies were on average 0.4 eV off in HSE06 and 0.8 in r²SCAN, and up to 1.1 and 1.7 too low (MgO), and seven faces' affinities 0.3 and 0.4 eV off on average, and up to 0.9 and 1.2; the surface energy is untested."}, "notes": ["The band edges are the crystal's own, and leave out the face's states in the gap.", "The cut breaks 7.0 Ge–O (1.77 Å) and 7.0 Zr–O (2.14 Å) bonds per nm², for the two new faces together.", "The slab is bare and stoichiometric. A learned potential (PET-OMat) chose its cut and starting positions, from which r²SCAN relaxed it, with its middle held. A reconstruction may have been missed.", "The remaining notes are on the crystal's structure and ground state.", "The gap in r²SCAN is typically 20 to 30% too narrow, by our tests."], "structure": {"origin_choice": 2, "cell": {"a": 4.873, "c": 10.594}, "sites": [["Zr", "4a", 0, 0.25, 0.125], ["Ge", "4b", 0, 0.25, 0.625], ["O", "16f", 0.1721, 0.0165, 0.2934]], "relaxed_in": "r²SCAN", "starting_structure": "a measured one from the Crystallography Open Database", "slab": {"atoms": 60, "thickness_A": 22.1, "surface_cell": {"a": 4.87, "b": 6.32, "gamma": 112.7}}}, "values": {"surface_energy_J_per_m2": 1.73, "ionisation_energy_eV": 8.21, "electron_affinity_eV": 3.62, "ionisation_energy_hse06_eV": 9.04, "electron_affinity_hse06_eV": 3.26, "gap_at_face_eV": 3.81, "filled_surface_states_above_valence_top_eV": 0.78, "tensile_surface_stress_averaged_over_directions_N_per_m": -1.0, "outer_atoms_move_out_from_slab_middle_A": {"O": 0.04}}, "ground_state": {"method": "r²SCAN", "program": "dft", "energy_above_hull_meV_per_atom": 0, "magnetic_order": "none"}, "notes_on_the_results": {"notes": ["Relaxing forms new Ge–O bonds of 1.91 Å in place of severed ones.", "Another cut of this face gives 1.71 J/m²."]}, "run_times": {"this_property": ["The learned potential PET-OMat, first guess at the structure, which DFT may not use (12 atoms): 11 s on 4 vCPUs (AMD EPYC).", "The learned potential PET-OMat, screening and relaxations of candidate slabs, 3 runs (at most 128 atoms): from 80 s (1 face) to 6.5 min (12 faces) on 16 vCPUs (AMD EPYC), summing to 9.6 min.", "r²SCAN relaxation in a fixed cell, 8 runs (cell with vacuum): from 27 s (36 atoms, 12 k-points, 5 steps) to 3.9 min (60 atoms, 12 k-points, 6 steps) on 16 vCPUs, summing to 15 min.", "r²SCAN single point, 8 runs: from 3 s (12 atoms, 5×5×5 k-mesh) to 15 s (24 atoms, 25 k-points, cell with vacuum) on 4 vCPUs (AMD EPYC), summing to 71 s.", "r²SCAN single point, 7 runs (cell with vacuum): from 10 s (36 atoms, 25 k-points) to 28 s (60 atoms, 16 k-points) on 16 vCPUs (AMD EPYC), summing to 2.1 min.", "r²SCAN single point with band energies, 4 runs (cell with vacuum): from 23 s (36 atoms, 25 k-points, bands at 38 k-points) to 1.9 min (60 atoms, 16 k-points, bands at 20 k-points) on 16 vCPUs, summing to 4.0 min.", "r²SCAN single point with band energies, 2 runs (12 atoms, bands at 1 k-point): 3 s (4×4×4 k-mesh) and 3 s (75 k-points) on 4 vCPUs (AMD EPYC).", "HSE06 single point with band energies (12 atoms, 4×4×4 k-mesh, bands at 4 k-points): 21 s on 16 vCPUs (AMD EPYC).", "HSE06 single point, 4 runs (cell with vacuum): from 43 s (24 atoms, 9 k-points) to 3.1 min (36 atoms, 6 k-points) on 16 vCPUs, summing to 7.7 min.", "Together these used 10 vCPU-hours.", "These runs were for 4 cuts of its faces together."]}}